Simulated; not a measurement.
{"property": "adsorption energy", "adsorbate": "HCl", "adsorbate_name": "hydrogen chloride", "adsorbate_formula": "HCl", "surface": "bare tetragonal SrTiO₃(001), SrO-ended", "series": ["Adsorption of the hydrides of Si, P, S and Cl on bare tetragonal SrTiO₃(001), SrO-ended, changing the element", "Adsorption of the hydrogen halides on bare tetragonal SrTiO₃(001), SrO-ended, changing the halogen", "Adsorption of HCl on bare TiO₂ and SrTiO₃, changing the form and face"], "definition": "The energy of the slab with one adsorbate, less those of the relaxed clean slab and the free adsorbate, so that a negative one means binding. It has no zero-point, thermal or spin–orbit term.", "method": "Plane-wave PAW DFT, with a dipole correction and Gaussian smearing of 0.01 eV, extrapolated to none. r²SCAN+rVV10 relaxed the slabs at a cutoff of 570 eV with a shifted 2×2 mesh. rev-vdW-DF2, RPBE-D3, HSE06-D3 and ωB97M-V are self-consistent single points on those structures, at 510 eV (570 for ωB97M-V). D3 is the dftd3 library's, with zero damping for RPBE and Becke–Johnson damping for HSE06. The free adsorbate is in a box, at Γ. The DFT code's cutoffs are the middle of a smooth edge, and its single points have its search for lower electronic states. The slab's runs have no spin, and that with the adsorbate was tested for a magnetic state.", "slab": "The slab was cut from the bulk crystal, with 5 planes, of which the lowest 2 are held. Its back is bare and relaxed. Its cell has 24 Sr, 56 O and 16 Ti, and one adsorbate on one side, which is 0.83 per nm².", "search": "The learned potential PET-MAD with D3 proposed poses from 80 starts and 24 further moves, and a second search proposed other sites for a product. DFT took a few steps in 12 trials, and went on to relax 5. The search was for the whole molecule, and didn't look for its reactions, whose products may lie much lower. Starts were put in contact, so a barrier may lie between the gas and a structure here.", "known_errors": "Against 25 measured energies of small molecules on bare MgO, TiO₂ and ZnO, r²SCAN+rVV10 passed our check. It missed them by 0.12 eV on average (20% of their mean), always binding too strongly, and changes between like cases by 0.08 eV (23%). The other methods' errors in the energies were 9% in rev-vdW-DF2, 17% in RPBE-D3, 24% in HSE06-D3 and 19% in ωB97M-V. None of those adsorbates had Cl, so this case counts as unchecked. In 76 adsorptions of molecules on silicon and, less often, its oxide and nitride, mostly weak ones, the mean differences from our values corrected to CCSD(T) were 8% (0.05 eV) for r²SCAN+rVV10, 10% for rev-vdW-DF2, 12% for ωB97M-V, 15% for RPBE-D3 and 17% for HSE06-D3. In 70 random cases, two searches that were at least as thorough as this one differed by over 0.05 eV in five (by up to 1.2 eV, or about 50%), and in a sixth only one of them found a minimum with the molecule whole. So a lower structure is missed in a few per cent or more. In 25 cases, 1.3 to 2 times the area moved the energy by 0.02 eV on average (1%), and 0.19 at most. In 27 cases on nine crystalline faces, a slab half as thick again moved it by 0.01 eV on average (1%) and 0.08 at most, but on rutile TiO₂(110) the thickness moved it by up to 0.3 eV (12%).", "notes": ["This slab is the plain cut of the crystal's low-temperature form, and leaves out any reconstruction of the real face."], "adsorption_energy_eV": {"r²SCAN+rVV10": -0.31, "rev-vdW-DF2": -0.26, "RPBE-D3": -0.22, "HSE06-D3": -0.34, "ωB97M-V": -0.28}, "agreement": "The 5 functionals agree on the sign. They span 0.12 eV, or 39% of r²SCAN+rVV10's value.", "lower_product_from_another_start": {"about": "So in r²SCAN+rVV10 the whole adsorbate is at best metastable. The barrier to this wasn't calculated and may be high, and other products may lie lower.", "binding": "It is split into Cl (bonded to the surface's Sr) and H (bonded to the surface's O). Within the adsorbate 1 Cl–H bond opened.", "energy_from_the_same_zero_eV": {"r²SCAN+rVV10": -2.7, "rev-vdW-DF2": -2.48, "RPBE-D3": -2.65, "HSE06-D3": -2.83, "ωB97M-V": -2.72}}, "in_r²SCAN+rVV10": {"geometry": {"about": "A bond here is a distance within 0.4 Å of the sum of two covalent radii, or 0.3 Å with H, and a partial one within about 0.7 Å.", "binding": "Its Cl is near enough to the surface's Sr for a long or partial bond.", "bonds_to_the_surface": {"adsorbate Cl to surface Sr (which had bonds to 8 O)": {"ang": [3.37], "bond_index_ICOBI": [null]}}, "height_of_its_lowest_Cl_over_the_outermost_O_and_Sr_ang": 2.57, "its_most_changed_bonds_free_and_adsorbed_ang": {"Cl–H": [[1.278, 1.291]]}, "largest_move_in_the_slab_but_for_H_ang": {"O": 0.06}, "shortest_distance_to_its_periodic_images_ang": 10.51}, "parts_of_the_energy_eV": {"straining_the_slab": 0.01, "straining_the_adsorbate": 0.0, "joining_the_two_in_those_shapes": -0.32}, "rVV10's_term_within_the_whole_eV": -0.11, "bader_charges_e": {"net_on_the_adsorbate's_atoms": -0.04, "at_its_closest_bonds_before_and_after": {"adsorbate Cl": [-0.29, -0.3], "surface Sr (which had bonds to 8 O)": [1.61, 1.61]}}, "dipole_of_the_free_adsorbate_debye": 1.12, "shift_of_the_vacuum_level_on_adsorption_eV": -0.21, "vibrations": {"about": "Harmonic and unscaled. The slab is fixed. Modes against the surface are rough, and those under 100 cm⁻¹ aren't listed.", "free_per_cm": [2974], "adsorbed_per_cm": [2834, 430, 377], "change_of_zero_point_energy_on_adsorption_eV": 0.05}, "structure": {"about": "In Å, from the slab's nearest atom, with z along the outward normal.", "cell_ang": [[11.005, 0.0, 0.0], [0.0, 11.005, 0.0], [0.0, 0.0, 25.0]], "adsorbate": ["Cl 0.92 0.91 2.48", "H 1.48 1.47 3.50"], "nearest_atoms_of_the_slab": ["O 0.00 0.00 0.00", "Sr 2.81 0.04 -0.18", "Sr 0.04 2.80 -0.18", "O 2.83 2.82 -0.01", "O 1.48 1.36 -1.92", "Ti 0.04 0.04 -1.93", "Sr 0.04 -2.70 -0.19", "Sr -2.70 0.04 -0.19", "O 2.80 -2.71 0.00", "O -2.70 2.80 0.00"]}}, "orbital_levels_from_the_vacuum_eV": {"about": "A thin slab's edges differ from a thick crystal's, and may be those of either face. An empty level within 1.2 eV of the vacuum is left out.", "r²SCAN+rVV10": {"clean_slab_over_the_whole_zone": {"highest_filled": -4.12, "lowest_empty": -1.72}, "free_adsorbate": {"highest_filled": -8.34}, "clean_slab_on_the_mesh": {"highest_filled": -4.13, "lowest_empty": -1.39}, "with_the_adsorbate_on_the_mesh": {"highest_filled": -3.92, "shares_of_those_on_the_adsorbate": [0.0]}}, "HSE06": {"clean_slab_over_the_whole_zone": {"highest_filled": -4.76, "lowest_empty": -1.23}, "free_adsorbate": {"highest_filled": -9.09}, "with_the_adsorbate_on_the_mesh": {"highest_filled": -4.55, "shares_of_those_on_the_adsorbate": [0.0]}}}, "runs_below": "They are those on the slab with its adsorbate, and any that ran out of memory. The references' had like inputs, and are left out with their warnings. The first steps were stopped after six on purpose, which the DFT code can call a failure.", "run_times": ["search for poses with the learned potential PET-MAD-S 1.6.0 and D3 (98 atoms): 669 s on 16 vCPUs (AMD EPYC).", "r²SCAN+rVV10 first steps from several poses in the DFT code, 4 runs (98 atoms): 379 to 877 s each on 8 vCPUs (AMD EPYC, Intel Xeon).", "r²SCAN+rVV10 relaxation, 5 runs (98 atoms): 86 to 349 s each on 8 vCPUs (AMD EPYC).", "relaxations with a learned potential, and not DFT (98 atoms): 27 s on one shared H100.", "r²SCAN+rVV10 forces at displaced structures, for vibrations, in the DFT code (98 atoms): 751 s on 8 vCPUs (AMD EPYC).", "r²SCAN+rVV10 single point, 2 runs (98 atoms): 257 to 352 s each on 16 vCPUs (AMD EPYC).", "rev-vdW-DF2 and RPBE single points, 2 runs (98 atoms): 111 to 116 s each on 8 vCPUs (Intel Xeon).", "HSE06 single point, 2 runs (98 atoms): 23 to 29 s each on one H200.", "ωB97M-V single point, 2 runs (98 atoms): 62 to 73 s each on one H200."]}